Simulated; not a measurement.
{"material": "CuAl with Fe on 5 of 10 Cu sites and Ga on 4 of 10 Al sites", "family": "alloyed compounds of solder joints and wire bonds", "design": {"compound": "CuAl", "pad_additive": "Fe", "pad_percent": 50, "solder_additive": "Ga", "solder_percent": 40}, "formula": "Cu5Fe5Al6Ga4", "started_from": "a measured structure of the plain compound (El-Boragy et al., Journal of the Less-Common Metals 29, 133, 1972; Crystallography Open Database 9017528)", "space_group_of_that_start": "C2/m", "method": "r²SCAN, at 0 K, with the cell and atoms relaxed and without spin–orbit coupling", "check_against_measurements": {"summary": "For plain compounds the change of volume passed its check against diffraction, where differences between two missed by 1.6 percentage points (root mean square, 106 crystals), or 2.1 for those of Fe and Co (19). So did an additive's effect on it in alloys without Fe or Co, missing by 0.8 in 10 series. The heat was compared with calorimetry on 52 crystals, and on 11 additions, whose effects it missed by 3.7 kJ for each mole of atoms, against a bar of 2.5, and the energy above rivals is unchecked.", "properties": {"change of volume": {"bar": "missed, with an error in an additive's effect of 1.01 percentage points in alloys with Fe or Co, the only ones that missed, against a bar of 1 and 1.7 for predicting no change", "least_change_taken_as_resolved": "2.2 percentage points"}, "heat of reaction": {"bar": "missed, with an error in a change of 11 kJ for each mole of atoms, against a bar of 8 and 27 for predicting no change", "least_change_taken_as_resolved": "11.1 kJ/mol of atoms"}}}, "warnings": "The compound is in the lowest of the ordered structures that were tried, which isn't always the one that is known, and it may form only when hot or under pressure. Most measured compounds of Cu, Ni, Fe and Co give out more heat than is calculated, so a positive heat needn't mean that one doesn't form. The rivals are the elements and a list of binary compounds, calculated in the same way, with no solid solutions or ternary compounds. Phonons aren't tested.", "volume_change_on_forming_from_the_solid_elements_percent": -5.29, "heat_of_formation_kJ_per_mole_of_atoms": -12.38, "energy_above_its_rivals_kJ_per_mole_of_atoms": 5.21, "rivals_lowest_mixture_by_shares_of_the_atoms": {"CuAl": 0.5, "Fe3Ga": 0.252, "Fe4Al13": 0.065, "FeGa3": 0.183}, "largest_move_of_an_atom_on_relaxing_angstrom": 0.28, "largest_strain_of_the_cells_shape_percent": 4.0, "passes_the_test_of_stability": false, "test_of_stability": "On relaxing, no atom moves by over 0.6 Å and the cell's shape strains by at most 12%. The crystal also lies at most 5 kJ for each mole of atoms above its rivals, or, if the compound without additives already lies above its own rivals, at most 5 kJ more than that.", "volume_cubic_angstrom_per_atom": 13.651, "density_g_per_cm3": 6.312, "structure_before_relaxing": {"cell_angstrom": [[6.2258, 0.0, 0.0], [2.5628, 5.6747, 0.0], [2.5838, 1.6678, 7.4086]], "symbols": ["Cu", "Cu", "Cu", "Fe", "Fe", "Ga", "Al", "Al", "Al", "Ga", "Cu", "Cu", "Fe", "Fe", "Fe", "Ga", "Al", "Al", "Ga", "Al"], "fractional_positions": [[0.0, 0.0, 0.0], [0.228, 0.554, 0.0545], [0.772, 0.446, 0.4455], [0.76, 0.728, 0.128], [0.24, 0.272, 0.372], [0.5, 0.5, 0.25], [0.543, 0.147, 0.0775], [0.457, 0.853, 0.4225], [0.013, 0.223, 0.191], [0.987, 0.777, 0.309], [0.0, 0.0, 0.5], [0.228, 0.554, 0.5545], [0.772, 0.446, 0.9455], [0.76, 0.728, 0.628], [0.24, 0.272, 0.872], [0.5, 0.5, 0.75], [0.543, 0.147, 0.5775], [0.457, 0.853, 0.9225], [0.013, 0.223, 0.691], [0.987, 0.777, 0.809]]}, "structure_after_relaxing": {"cell_angstrom": [[6.3677, 0.2134, -0.0719], [2.8157, 5.7799, -0.0875], [2.6139, 1.6857, 7.4961]], "symbols": ["Cu", "Cu", "Cu", "Fe", "Fe", "Ga", "Al", "Al", "Al", "Ga", "Cu", "Cu", "Fe", "Fe", "Fe", "Ga", "Al", "Al", "Ga", "Al"], "fractional_positions": [[-0.01143, 0.00451, 0.00365], [0.24673, 0.56245, 0.04721], [0.74739, 0.44083, 0.4519], [0.78733, 0.68667, 0.12994], [0.21107, 0.30476, 0.37693], [0.51197, 0.47957, 0.24825], [0.53875, 0.13888, 0.0817], [0.45953, 0.86906, 0.41562], [0.02986, 0.22476, 0.18625], [0.98255, 0.76959, 0.31227], [-0.00172, -0.00159, 0.49927], [0.25839, 0.55827, 0.54578], [0.76364, 0.46871, 0.94187], [0.79325, 0.68163, 0.63114], [0.20114, 0.31617, 0.86523], [0.49948, 0.49782, 0.75388], [0.54003, 0.12697, 0.58371], [0.44933, 0.87845, 0.9221], [0.01713, 0.21745, 0.69147], [0.97557, 0.77505, 0.81187]]}, "additives_sites": "One ordered arrangement, the lowest that the learned potential PET-MAD found on relaxing candidates. It also gave the starting volume.", "moments_from_a_parallel_start_bohr_magnetons": [0.01, 0.0, -0.0, 2.33, 2.19, -0.05, -0.06, -0.05, -0.05, -0.04, 0.0, 0.01, 2.51, 2.33, 2.2, -0.05, -0.05, -0.06, -0.04, -0.05], "run_times": ["search of arrangements with the learned potential PET-MAD (20 atoms): 171 s on 16 vCPUs (AMD EPYC).", "r²SCAN relaxation of the cell, 2 runs (20 atoms): 2,418 to 3,069 s each on 16 vCPUs (Intel Xeon).", "r²SCAN relaxation of the cell, 2 runs (20 atoms): 1,407 to 1,978 s each on 60 vCPUs (AMD EPYC)."]}